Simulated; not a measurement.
{"formula": "BaY3Ru", "space_group": "Pmma", "property": "magnetic ground state among collinear orders", "method": {"name": "r²SCAN", "program": "dft", "known_error": "On metals with no moment on V to Ni or in an f shell in our tests, it told rightly whether a magnet has a net moment or is an antiferromagnet in 4 of 7, gave moments to 7 of 18 that have no magnetic order, and made weak magnets' moments several times too large. Its competing phases and elements may have used any of our builds. Put on one zero, their energies agreed within 0.13 meV per atom in nine of ten, but about one magnetic run in fifty ended in another state."}, "notes": ["The moments are spins alone, and a site's is that within a sphere whose radius is about 0.4 of its atom's shortest bond.", "A label such as Y2 counts that element's sites, in the structure's order.", "The polarisation is averaged over about 0.1 eV.", "r²SCAN can give a metal moments that are too large, or that the real one lacks, and can choose the wrong order."], "caution": "Some of these results are doubtful; see the notes after them.", "values": {"magnetic_order": "ferromagnetic", "kind_of_order_is_decided_in_this_method": false, "net_moment_μB_per_formula_unit": 0.58, "magnetisation_T": 0.04, "site_moments_μB": {"Ba": 0.1, "Y2": 0.03, "Ru": -0.03}, "spin_polarisation_at_fermi_level_percent": 30, "list_of_orders": [{"order": "parallel spins", "energy_meV_per_magnetic_atom": 0}, {"order": "no moments", "energy_meV_per_magnetic_atom": 30}]}, "structure": {"cell": {"a": 6.264, "b": 7.982, "c": 6.767}, "sites": [["Ba", "2e", 0.25, 0, 0.311], ["Y", "2f", 0.25, 0.5, 0.3371], ["Y", "4k", 0.25, 0.265, 0.826], ["Ru", "2b", 0, 0.5, 0]], "relaxed_in": "r²SCAN", "starting_structure": "a calculated one from the Open Quantum Materials Database"}, "ground_state": {"method": "r²SCAN", "program": "dft", "energy_above_hull_meV_per_atom": 54}, "notes_on_the_results": {"notes": ["By their coarse meshes of k-points, the list's energies can be several meV off.", "The magnetic order is undecided, since a rougher run with opposed spins, which are slight within the atomic spheres, ended near or below parallel spins and wasn't followed up. The values are for the lowest of the other states.", "No state is clearly lower than this one, of those found from seven collinear starts. The list's distances and energies, per Ba, are from rougher runs with fewer k-points, on the structure relaxed from parallel spins. With the two compared states relaxed and with the full k-points, the best other state lies 27 meV per Ba higher. Most of the moment lies outside the spheres of the atoms that count as magnetic, so these energies aren't couplings between those atoms' spins. One rougher run, whose opposed spins are slight within the atomic spheres, ended 2.0 meV per Ba above parallel spins, and isn't counted among the other states. So parallel spins may lead by less or not at all."]}}